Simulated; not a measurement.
{"formula": "La6Bi3SbSe2", "space_group": "C2/m", "property": "Bader charges", "method": {"name": "r²SCAN+rVV10, with Bader's analysis of the density", "program": "our DFT code", "known_error": "In our tests on over 100 crystals, our DFT code's and VASP's mean charges of an element differed by 0.01 e in the median, and by about 0.3 e at most, in perchlorates, where our DFT code's match a calculation with all the electrons."}, "notes": ["A Bader charge is not an oxidation state: in a salt it's usually smaller, and in an alloy it also counts how the atoms share the space.", "Our own script averages the atoms' charges, and gives any maximum of the density on a bond between two like atoms of a non-metal or metalloid to those atoms.", "Electrons between the atoms, as in an electride, count as an atom's unless the density has a maximum there.", "The values leave out spin–orbit coupling."], "values": {"mean_charges_e": {"La": 1.56, "Bi": -1.59, "Sb": -1.7, "Se": -1.45}, "mean_basin_volumes_Å3": {"La": 24.6, "Bi": 45.3, "Sb": 43.9, "Se": 36.0}}, "structure": {"cell": {"a": 7.885, "b": 13.663, "c": 7.868, "beta": 109.54}, "sites": [["La", "4i", 0.2408, 0, 0.738], ["La", "8j", 0.2495, 0.3308, 0.7408], ["Bi", "2a", 0, 0, 0], ["Bi", "4g", 0, 0.3358, 0], ["Sb", "2d", 0, 0.5, 0.5], ["Se", "4h", 0, 0.1669, 0.5]], "relaxed_in": "r²SCAN+rVV10", "starting_structure": "a calculated one from the Alexandria database"}, "ground_state": {"method": "r²SCAN+rVV10", "program": "our DFT code", "energy_above_hull_meV_per_atom": 12, "magnetic_order": "none"}, "run_times": {"this_property": ["Our DFT code, r²SCAN+rVV10 single point with Bader charges (12 atoms, 294 k-points): 38 s on 16 vCPUs (AMD EPYC)."]}}